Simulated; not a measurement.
{"formula": "Cu3(TeO3)Cl3", "space_group": "P-1", "property": "relaxed structure and formation energy", "method": {"name": "r²SCAN", "program": "dft", "known_error": "On oxides and halides in our tests, it missed measured formation enthalpies by 0.07 eV per atom and volumes by 1% on average. Its competing phases and elements may have used any of our builds. Put on one zero, their energies agreed within 0.13 meV per atom in nine of ten, but about one magnetic run in fifty ended in another state."}, "notes": ["The values with spin–orbit coupling rest on a further run, with no atom moved and the spins started along c. All the others leave it out.", "The hull is built from a list of measured and predicted phases of these elements, in the same method. Most of those were relaxed by a learned potential and then loosely by DFT, which in a few left the potential's cell as it was.", "In our tests the cohesive energies of 22 transition metals missed by 0.4 eV per atom on average, and a compound carries its elements' errors in proportion.", "A label such as Cu1 counts that element's sites, in the structure's order.", "The formation energy is relative to fcc Cu, O₂ molecules, trigonal Te and Cl₂ molecules.", "Our list of phases has no other structure of this formula, so none was compared.", "r²SCAN binds monovalent Cu in oxides too weakly against divalent Cu and the metal, by about 0.1 eV for each Cu atom in our test against measurement. So it makes Cu₂O unstable against CuO and Cu, though the real one is stable. r²SCAN binds monovalent Cu in halides too weakly against divalent Cu and the metal, by 0.3 to 0.5 eV for each Cu atom in our tests against measurement. So it makes the real CuCl, CuBr and CuI unstable, and halides with less Cu too stable.", "Its gap is called direct or indirect in the zone of the magnetic cell, which is twice as large as the crystal's primitive cell and folds its bands.", "r²SCAN can choose the wrong magnetic order, or give one to a crystal that really has none."], "caution": "Some of these results are doubtful; see the notes after them.", "values": {"formation_energy_eV_per_atom": -0.84, "energy_above_hull_meV_per_atom": 0, "cohesive_energy_eV_per_atom": 3.48, "band_gap_eV": 0.42, "gap_is_direct": false, "least_direct_gap_eV": 0.43, "density_g_per_cm3": 4.45, "volume_Å3_per_atom": 17.65, "magnetic_order": "antiferromagnetic", "kind_of_order_is_decided_in_this_method": true, "net_moment_μB_per_formula_unit": 0.0, "formation_energy_with_spin_orbit_eV_per_atom": -0.835, "band_gap_with_spin_orbit_eV": 0.41, "dimensions_of_bonding": 3, "is_polar": false, "nearest_neighbours_Å": {"O–Te": 1.89, "Cu–O": 1.93, "Cu–Cl": 2.24}, "neighbours": {"Cu1 and Cu3": "3 O at 1.93 to 1.99 Å and 2 Cl (1 at 2.28 to 2.32 and 1 at 2.71 to 2.79 Å) [distorted CuO₃Cl₂ square pyramid]", "Cu2": "4 Cl (3 at 2.24 to 2.26 and 1 at 2.55 Å) [CuCl₄ tetrahedron, uneven bonds, angles 95 to 124°]", "O1, O2 and O3": "1 Te at 1.89 to 1.91 Å and 2 Cu at 1.93 to 1.99 Å", "Te": "3 O (2 at 1.89 and 1 at 1.91 Å) [TeO₃ trigonal pyramid]", "Cl1": "3 Cu (1 at 2.24, 1 at 2.32 and 1 at 2.55 Å)", "Cl2": "2 Cu at 2.25 and 2.28 Å (110° apart)", "Cl3": "3 Cu (1 at 2.26, 1 at 2.71 and 1 at 2.79 Å)"}, "shortest_distances_of_other_pairs_Å": {"Cu–Cu": 3.06}, "lowest_mixture_of_other_formulas": [{"formula": "Cu4Te5O12Cl4", "space_group": "P4/n", "share_of_atoms": 0.5, "formation_energy_eV_per_atom": -0.965, "structure_is_from": "the Materials Project"}, {"formula": "Cu3Cl4", "space_group": "I-42m", "share_of_atoms": 0.35, "formation_energy_eV_per_atom": -0.693, "structure_is_from": "OQMD"}, {"formula": "CuO", "space_group": "C2/c", "share_of_atoms": 0.12, "formation_energy_eV_per_atom": -0.771, "structure_is_from": "the Materials Project"}, {"formula": "CuCl2", "space_group": "C2/m", "share_of_atoms": 0.03, "formation_energy_eV_per_atom": -0.755, "structure_is_from": "the Materials Project"}], "energy_above_that_mixture_meV_per_atom": 0}, "structure": {"cell": {"a": 6.262, "b": 6.289, "c": 9.441, "alpha": 80.82, "beta": 75.66, "gamma": 80.94}, "sites": [["Cu", "2i", 0.0292, 0.3874, 0.3633], ["Cu", "2i", 0.2053, 0.3522, 0.9055], ["Cu", "2i", 0.3154, 0.9546, 0.6379], ["O", "2i", 0.0117, 0.8997, 0.663], ["O", "2i", 0.0674, 0.6635, 0.4177], ["O", "2i", 0.3813, 0.9681, 0.4206], ["Te", "2i", 0.2318, 0.8777, 0.2933], ["Cl", "2i", 0.1861, 0.4832, 0.1161], ["Cl", "2i", 0.2656, 0.9971, 0.8799], ["Cl", "2i", 0.3955, 0.5171, 0.6913]], "relaxed_in": "r²SCAN", "before_relaxation": {"source": "a calculated one from the Open Quantum Materials Database", "space_group": "P-1", "cell": {"a": 6.261, "b": 6.271, "c": 9.351, "alpha": 80.85, "beta": 74.82, "gamma": 79.48}, "sites": [["Cu", "2i", 0.0365, 0.3823, 0.3593], ["Cu", "2i", 0.1891, 0.3503, 0.906], ["Cu", "2i", 0.3092, 0.956, 0.643], ["O", "2i", 0.0052, 0.9002, 0.6749], ["O", "2i", 0.0705, 0.6568, 0.421], ["O", "2i", 0.3852, 0.9688, 0.4232], ["Te", "2i", 0.2478, 0.8645, 0.2906], ["Cl", "2i", 0.1927, 0.4897, 0.1136], ["Cl", "2i", 0.279, 0.9892, 0.8861], ["Cl", "2i", 0.3998, 0.5076, 0.694]]}}, "notes_on_the_results": {"notes": ["DFT reaches this structure both by itself and after a learned potential has taken the relaxation's first steps. No distortion of lower symmetry was looked for, except any that an order of spins or orbitals brings, so the crystal may be unstable against one.", "Through its 3 O and 2 Cl, Cu1 shares edges with 3 Cu, and corners with 1 Cu (Cu–Cl–Cu 136°) and 3 Te. Through its 4 Cl, Cu2 shares edges with 2 Cu, and corners with 3 Cu (Cu–Cl–Cu 110 to 136°). Through its 3 O and 2 Cl, Cu3 shares edges with 2 Cu, and corners with 2 Cu (Cu–Cl–Cu 110 to 118°) and 3 Te. Through its 3 O, Te shares corners with 6 Cu.", "Spin–orbit coupling changes the gap by at most a third, and on average narrows the direct gaps by under a third of the least one, so the bands are taken not to be inverted by it. Its band edges weren't searched for again with spin–orbit coupling, so its gap with that may be too wide.", "Without a U, the gap in r²SCAN of a compound with moments on an open d shell can be several times too narrow."]}, "run_times": {"relaxation_and_ground_state": ["The learned potential PET-MAD, first guess at the structure, which DFT may not use (20 atoms): 11 s on 4 vCPUs (AMD EPYC).", "r²SCAN single point, 56 runs: from 9 s (20 atoms, 72 k-points, light settings) to 2.2 min (40 atoms, 144 k-points, spin-polarised) on 16 vCPUs (AMD EPYC), summing to 24 min.", "r²SCAN relaxation, 4 runs (spin-polarised): from 39 s (20 atoms, 60 k-points, 6 steps) to 86 s (20 atoms, 120 k-points, 8 steps) on 16 vCPUs (AMD EPYC), summing to 3.9 min.", "r²SCAN single point with band energies, 4 runs (40 atoms, spin-polarised): from 41 s (18 k-points, bands at 15 k-points) to 3.9 min (144 k-points, bands at 117 k-points) on 16 vCPUs (AMD EPYC), summing to 9.9 min.", "r²SCAN+SOC single point with band energies (40 atoms, 18 k-points, bands at 15 k-points): 2.2 min on 16 vCPUs (AMD EPYC).", "Together these used 11 vCPU-hours."]}}